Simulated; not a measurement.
{"formula": "GeSi", "crystal": "ordered SiGe", "space_group": "F-43m", "property": "how much a point defect lowers the lattice thermal conductivity", "of": {"defect": "Zr on Ge's site", "site": "4a (0, 0, 0)", "charge": 0, "unpaired_electrons": 0, "guest's_distance_from_that_site_in_r²SCAN_Å": 0.89, "masses_amu": {"Zr": 91.2, "Ge": 72.6}, "1e20_per_cm3_as_percent_of_the_atoms": 0.21}, "series": ["Defects on Ge's site in ordered SiGe, at a charge of 0, as scatterers of heat", "Zr on Ge's site in ordered SiGe, at each charge, as a scatterer of heat", "Zr on Ge's site in different crystals, at a charge of 0, as a scatterer of heat"], "method": {"programs": "VASP 6.6.1 for the forces, phono3py 4.13 for three-phonon scattering and the Boltzmann equation, FourPhonon 1.3 for four-phonon scattering, and our own scripts for the sum over the three lowest branches, isotope scattering (by Tamura's formula), relaxations, force constants and T-matrix", "steps": ["The defect's spin and starting structure were taken from a separate search of ours in VASP, among several structures. By that search's energies in r²SCAN, set against HSE06's band edges, this is its stable charge for Fermi levels from 0 to 1.09 eV above the valence-band top, in a gap of 1.09 eV.", "It was relaxed in r²SCAN in supercells of 64 and 216 sites, and from r²SCAN's structure in HSE06 and in PBEsol in 64, each at that method's own lattice constants. Since one k-point can distort a defect in the small supercell, r²SCAN relaxed it there with 4 symmetric ones, and the force that one alone then leaves was taken out of the other two methods' relaxations. Its distances and stretching constants are given for the large supercell in r²SCAN, and for the small one in the other two.", "In each of those, force constants were calculated for the guest and its first neighbours, and for any far-moved or spin-bearing atoms and their neighbours, by moves of ±0.02 Å, with symmetry used for equivalent atoms. In r²SCAN's small supercell that was done for the nearest 20 atoms, out to about the second neighbours, and every method takes the outer ones' part from there. HSE06 and PBEsol take the change from the small supercell to the large one from r²SCAN. Further out, to about 11 Å, the change in the force constants comes from the defect's strain and the pure crystal's third-order constants.", "Each phonon's rate of scattering is the T-matrix's, which holds to all orders for one defect in an endless crystal (after Mingo and others, 2010). It's averaged over the defect's orientations, multiplied by the concentration, and added to the phonon's other rates. A rate that is given for a frequency is a weighted mean over the phonons within about 12% of it, each scaled to it as the fourth power (or within about 20% and as the square, for the pure crystal's). So near a sharp resonance it can be far from the rate at that very frequency. Mass and bonds interfere, so their separate parts don't add up to the whole. A resonance here is a frequency at which one scattering channel's phase shift rises through an odd multiple of π/2, where that channel scatters as strongly as it can. It may be sharp or very broad, and is counted only if the shift goes on by at least 0.1π before it falls back. The shifts are found with the crystal's spectrum smoothed over about 0.2% of its highest frequency, so a resonance that needs a sharper feature of that spectrum, such as a flat band's edge, isn't counted. In 200 tests on coarser grids of frequencies and wavevectors, 96% gave the same result within 3%. In the others the lowest resonance moved by up to 60%, or was found on only one grid.", "The pure crystal was relaxed in each method, at 0 K and with no thermal expansion. HSE06's was relaxed in r²SCAN with the hybrid's change in the forces and stress added, as found in a supercell of 64 atoms.", "Its harmonic force constants come from moving each atom by ±0.02 Å, in r²SCAN in a supercell of 216 atoms. HSE06's and PBEsol's are those, plus the method's own difference from r²SCAN in 64 atoms. Each supercell has one k-point, away from Γ, and a cutoff of 420 eV. The host's Ge has its d shell in the PAW core. The dipoles' long-range part has VASP's Born charges in PBEsol, and the electronic permittivity in r²SCAN from our DFT code.", "Its third- and fourth-order constants were fitted to the forces in small, randomly shaken supercells, in r²SCAN and in PBEsol. HSE06 has no fit of its own. It takes r²SCAN's, with the third order multiplied by 1.01, the ratio of the two methods' cubic forces in one shaken supercell.", "The conductivity is the lattice's alone, with three-phonon, four-phonon and natural isotope scattering, and is a mean over directions unless one is named. Relaxation times were summed over a mesh of 29,791 wavevectors, except in the three lowest branches, which our own script summed over 6,000 distinct ones that crowd towards Γ. There the three- and four-phonon rates are interpolated, with the three-phonon ones near Γ calculated on meshes two and four times as fine. For longer waves than were calculated, both are taken to fall as the square of the frequency. What the full solution of the Boltzmann equation adds to the relaxation times' result was taken from a mesh of 9,261 wavevectors, and the tunnelling between branches was added."], "known_error": "This method missed our pass mark against measurements at 300 K. For 11 impurities that give few free carriers, r²SCAN's added thermal resistivity is typically off by a factor of 1.6, either way, where the mark was 1.5. The worst three are off by 2.5 to 3, and the conductivity itself typically by 22%. Of 21 pairs of their samples that differ clearly, 15 are in the right order. A twelfth impurity gave no result. The change in the force constants is cut off beyond the nearest atoms, in every method alike. Against r²SCAN's own forces for a frozen sound wave, on ten dopants, that put the bonds' part of the scattering off by about 10% in the middle of the acoustic band, and by a typical factor of 1.5 (2.7 at worst) at the lowest frequencies tested, either way. Against published calculations of 12 defects, r²SCAN's added resistivity is within 40% for nine. For three shallow dopants it's about two to four times smaller than theirs, which we haven't explained."}, "results": {"r²SCAN": {"mean_conductivity_at_300_K_W_per_m_K": {"pure": 128, "1e17 per cm³": 127, "1e18 per cm³": 122, "1e19 per cm³": 94.3, "1e20 per cm³": 44.5, "1e21 per cm³": 16.7}, "defects_per_cm3_that_lower_it_by": {"a tenth": 2.6e+18, "half": 3.9e+19}, "with_1e20_defects_per_cm3": {"fall_at_300_K_percent": 65, "added_thermal_resistivity_at_300_K_m_K_per_kW": 15, "conductivity_at_300_K_with_part_of_the_scattering_W_per_m_K": {"the change of mass alone": 115, "the change of the bonds alone": 46.3}, "other_conductivities_W_per_m_K": {"at 200 K": {"pure": 194, "with_defects": 62.4}, "at 400 K": {"pure": 95.0, "with_defects": 36.2}, "at 600 K": {"pure": 61.1, "with_defects": 27.4}, "with boundaries that limit free paths to 20 nm, at 300 K": {"pure": 10.5, "with_defects": 7.19}, "with boundaries that limit free paths to 100 nm, at 300 K": {"pure": 29.5, "with_defects": 13.7}, "with boundaries that limit free paths to 1000 nm, at 300 K": {"pure": 73.1, "with_defects": 23.9}}, "below_which_half_of_the_heat_is_carried_by_relaxation_times_at_300_K": {"frequency_THz": {"pure": 2.1}, "free_path_nm": {"pure": 780}}, "mean_scattering_rates_of_phonons_at_300_K_per_ns": {"0.5 THz": {"by_the_defects": 0.041, "by_their_mass_alone": 0.00064, "by_their_bonds_alone": 0.041, "in_the_pure_crystal": 0.74}, "1 THz": {"by_the_defects": 0.73, "by_their_mass_alone": 0.011, "by_their_bonds_alone": 0.7, "in_the_pure_crystal": 1.9}, "1.5 THz": {"by_the_defects": 4.7, "by_their_mass_alone": 0.072, "by_their_bonds_alone": 4.4, "in_the_pure_crystal": 2.6}, "2 THz": {"by_the_defects": 31, "by_their_mass_alone": 0.36, "by_their_bonds_alone": 25, "in_the_pure_crystal": 4.0}, "3 THz": {"by_the_defects": 110, "by_their_mass_alone": 5.7, "by_their_bonds_alone": 100, "in_the_pure_crystal": 22}, "4 THz": {"by_the_defects": 74, "by_their_mass_alone": 4.9, "by_their_bonds_alone": 67, "in_the_pure_crystal": 33}}}, "lowest_resonance": {"frequency_THz": 2.4}, "the_guest's_neighbours": [{"to": "3 Si", "distance_Å": 2.55, "stretching_constant_eV_per_Å2": 9.6}, {"to": "1 Si", "distance_Å": 2.86, "stretching_constant_eV_per_Å2": 3.5}], "Ge's_neighbours_in_the_pure_crystal": [{"to": "4 Si", "distance_Å": 2.4, "stretching_constant_eV_per_Å2": 7.3}], "principal_stiffnesses_against_moving_that_atom_alone_eV_per_Å2": {"Zr": [5.7, 16.1, 16.1], "Ge in the pure crystal": [12.7, 12.7, 12.7]}}, "HSE06": {"mean_conductivity_at_300_K_W_per_m_K": {"pure": 133, "1e17 per cm³": 133, "1e18 per cm³": 127, "1e19 per cm³": 96.8, "1e20 per cm³": 46.0, "1e21 per cm³": 17.4}, "defects_per_cm3_that_lower_it_by": {"a tenth": 2.3e+18, "half": 3.8e+19}, "with_1e20_defects_per_cm3": {"fall_at_300_K_percent": 66, "added_thermal_resistivity_at_300_K_m_K_per_kW": 14, "conductivity_at_300_K_with_part_of_the_scattering_W_per_m_K": {"the change of mass alone": 120, "the change of the bonds alone": 47.7}, "other_conductivities_W_per_m_K": {"at 200 K": {"pure": 203, "with_defects": 64.9}, "at 400 K": {"pure": 99.5, "with_defects": 37.3}, "at 600 K": {"pure": 64.4, "with_defects": 28.2}, "with boundaries that limit free paths to 20 nm, at 300 K": {"pure": 10.7, "with_defects": 7.31}, "with boundaries that limit free paths to 100 nm, at 300 K": {"pure": 30.5, "with_defects": 13.9}, "with boundaries that limit free paths to 1000 nm, at 300 K": {"pure": 75.5, "with_defects": 23.9}}, "below_which_half_of_the_heat_is_carried_by_relaxation_times_at_300_K": {"frequency_THz": {"pure": 2.2}, "free_path_nm": {"pure": 810}}, "mean_scattering_rates_of_phonons_at_300_K_per_ns": {"0.5 THz": {"by_the_defects": 0.043, "by_their_mass_alone": 0.00063, "by_their_bonds_alone": 0.042, "in_the_pure_crystal": 0.68}, "1 THz": {"by_the_defects": 0.75, "by_their_mass_alone": 0.011, "by_their_bonds_alone": 0.73, "in_the_pure_crystal": 1.9}, "1.5 THz": {"by_the_defects": 5.0, "by_their_mass_alone": 0.07, "by_their_bonds_alone": 4.6, "in_the_pure_crystal": 2.6}, "2 THz": {"by_the_defects": 33, "by_their_mass_alone": 0.34, "by_their_bonds_alone": 26, "in_the_pure_crystal": 3.8}, "3 THz": {"by_the_defects": 120, "by_their_mass_alone": 5.6, "by_their_bonds_alone": 110, "in_the_pure_crystal": 22}, "4 THz": {"by_the_defects": 76, "by_their_mass_alone": 4.9, "by_their_bonds_alone": 69, "in_the_pure_crystal": 30}}}, "lowest_resonance": {"frequency_THz": 2.4}, "the_guest's_neighbours": [{"to": "3 Si", "distance_Å": 2.54, "stretching_constant_eV_per_Å2": 10.0}, {"to": "1 Si", "distance_Å": 2.87, "stretching_constant_eV_per_Å2": 3.4}], "Ge's_neighbours_in_the_pure_crystal": [{"to": "4 Si", "distance_Å": 2.4, "stretching_constant_eV_per_Å2": 7.7}], "principal_stiffnesses_against_moving_that_atom_alone_eV_per_Å2": {"Zr": [5.8, 16.2, 16.2], "Ge in the pure crystal": [13.1, 13.1, 13.1]}}, "PBEsol": {"mean_conductivity_at_300_K_W_per_m_K": {"pure": 107, "1e17 per cm³": 107, "1e18 per cm³": 103, "1e19 per cm³": 81.2, "1e20 per cm³": 39.9, "1e21 per cm³": 15.3}, "defects_per_cm3_that_lower_it_by": {"a tenth": 2.9e+18, "half": 4.5e+19}, "with_1e20_defects_per_cm3": {"fall_at_300_K_percent": 63, "added_thermal_resistivity_at_300_K_m_K_per_kW": 16, "conductivity_at_300_K_with_part_of_the_scattering_W_per_m_K": {"the change of mass alone": 98.1, "the change of the bonds alone": 41.0}, "other_conductivities_W_per_m_K": {"at 200 K": {"pure": 168, "with_defects": 56.2}, "at 400 K": {"pure": 77.5, "with_defects": 32.1}, "at 600 K": {"pure": 48.1, "with_defects": 23.8}, "with boundaries that limit free paths to 20 nm, at 300 K": {"pure": 9.7, "with_defects": 6.62}, "with boundaries that limit free paths to 100 nm, at 300 K": {"pure": 26.1, "with_defects": 12.2}, "with boundaries that limit free paths to 1000 nm, at 300 K": {"pure": 61.0, "with_defects": 20.9}}, "below_which_half_of_the_heat_is_carried_by_relaxation_times_at_300_K": {"frequency_THz": {"pure": 1.9}, "free_path_nm": {"pure": 840}}, "mean_scattering_rates_of_phonons_at_300_K_per_ns": {"0.5 THz": {"by_the_defects": 0.057, "by_their_mass_alone": 0.0008, "by_their_bonds_alone": 0.056, "in_the_pure_crystal": 0.9}, "1 THz": {"by_the_defects": 1.0, "by_their_mass_alone": 0.015, "by_their_bonds_alone": 1.0, "in_the_pure_crystal": 2.1}, "1.5 THz": {"by_the_defects": 7.3, "by_their_mass_alone": 0.1, "by_their_bonds_alone": 6.8, "in_the_pure_crystal": 2.7}, "2 THz": {"by_the_defects": 84, "by_their_mass_alone": 0.7, "by_their_bonds_alone": 72, "in_the_pure_crystal": 7.5}, "3 THz": {"by_the_defects": 88, "by_their_mass_alone": 6.1, "by_their_bonds_alone": 82, "in_the_pure_crystal": 34}, "4 THz": {"by_the_defects": 72, "by_their_mass_alone": 4.6, "by_their_bonds_alone": 69, "in_the_pure_crystal": 35}}}, "lowest_resonance": "none up to 4.4 THz, below which over 90% of the pure crystal's heat is carried", "the_guest's_neighbours": [{"to": "3 Si", "distance_Å": 2.54, "stretching_constant_eV_per_Å2": 9.1}, {"to": "1 Si", "distance_Å": 2.85, "stretching_constant_eV_per_Å2": 2.9}, {"to": "3 Ge", "distance_Å": 3.13, "stretching_constant_eV_per_Å2": 1.1}], "Ge's_neighbours_in_the_pure_crystal": [{"to": "4 Si", "distance_Å": 2.41, "stretching_constant_eV_per_Å2": 7.2}], "principal_stiffnesses_against_moving_that_atom_alone_eV_per_Å2": {"Zr": [6.3, 14.6, 14.6], "Ge in the pure crystal": [12.0, 12.0, 12.0]}}}, "agreement": "At 300 K, 1e20 of these defects per cm³ lower the mean conductivity by 65% in r²SCAN, 66% in HSE06 and 63% in PBEsol. So the methods agree closely on the added resistivity, whose largest value is 1.10 times the smallest. Beside that of the Ge that it replaces, the guest's mean stiffness is 1% lower in r²SCAN, 3% lower in HSE06 and 1% lower in PBEsol. In every method the change of the bonds alone scatters more than that of mass. The lowest resonance is at 2.4 THz in r²SCAN and 2.4 THz in HSE06, but PBEsol has none in the range that was searched.", "structure": {"host": {"cell_in_Å": {"r²SCAN": {"a": 5.553}, "HSE06": {"a": 5.546}, "PBEsol": {"a": 5.56}}, "sites_in_r²SCAN": [["Ge", "4a", 0.0, 0.0, 0.0], ["Si", "4c", 0.25, 0.25, 0.25]], "starting_structure": "a calculated one from the Materials Project"}, "the_guest's_place_in_r²SCAN_as_fractions_of_the_cell": [0.093, 0.907, 0.093], "nearby_atoms_in_r²SCAN_in_Å_from_the_guest_with_x_along_a_and_y_in_the_plane_of_a_and_b": [["Zr", 0.0, 0.0, 0.0], ["Si", 0.92, 2.19, 0.92], ["Si", -2.19, -0.92, 0.92], ["Si", 0.92, -0.92, -2.19], ["Si", -1.65, 1.65, -1.65], ["Ge", 2.24, 0.57, 2.24], ["Ge", -0.57, -2.24, 2.24], ["Ge", 2.24, -2.24, -0.57], ["Si", 0.85, -0.85, 3.62], ["Si", 3.62, -0.85, 0.85], ["Si", 0.85, -3.62, 0.85], ["Ge", 2.34, 3.39, -0.54], ["Ge", -3.39, -2.34, -0.54], ["Ge", -0.54, -2.34, -3.39], ["Ge", 2.34, 0.54, -3.39], ["Ge", -3.39, 0.54, 2.34], ["Ge", -0.54, 3.39, 2.34]]}, "notes": {"on all the methods": ["These values are for this defect alone, spread at random, with no clusters or precipitates. The higher concentrations may be far more than the crystal can dissolve.", "In r²SCAN the guest has moved 0.9 Å off the site of the Ge that it replaces, so it isn't a plain substitution.", "Spin–orbit coupling is left out.", "In r²SCAN, the added resistivity at 1e20 per cm³ changes by 1.4% without the finest mesh of wavevectors, by relaxation times, and by under 0.1% if the second neighbours' own force constants come from the strain alone.", "In the small supercell, one k-point leaves a force of up to 0.20 eV/Å in r²SCAN on the structure that was relaxed with several. So the defect feels its periodic images strongly there, and the other methods' differences from r²SCAN are less sure.", "The real material's atoms are disordered, which scatters phonons strongly. This ordered model conducts much better, so a defect lowers its conductivity by a larger share.", "The pure crystal's own force constants and scattering rates were calculated once beforehand, in 105 core-hours, which the runs below leave out."], "on r²SCAN": ["Left free, it lost some of the symmetry of r²SCAN's structure in the small supercell, but gained only 1 meV by that. The single k-point lacks that symmetry too and is the likely cause, so it was relaxed again with the symmetry held, and that is the structure used."], "on PBEsol": ["Left free, it lost some of the symmetry of r²SCAN's structure in the small supercell, but gained only 2 meV by that. The single k-point lacks that symmetry too and is the likely cause, so it was relaxed again with the symmetry held, and that is the structure used."]}, "run_times": ["r²SCAN relaxation in VASP, 4 runs (64 to 216 atoms): 236 to 1,538 s each on 32 vCPUs (AMD EPYC).", "r²SCAN relaxation in VASP (64 atoms): 48 s on 16 vCPUs (AMD EPYC).", "r²SCAN force constants in VASP (64 atoms): 1,453 s on 16 vCPUs (AMD EPYC).", "the change in the force constants, and the supercell's stability, 4 runs: 1 to 2 s each on 4 vCPUs (AMD EPYC, Intel Xeon).", "r²SCAN force constants in VASP, 4 runs (216 atoms): 799 to 1,387 s each on 32 vCPUs (AMD EPYC, Intel Xeon).", "the change in the force constants, matched between the supercells, 3 runs: 1 to 2 s each on 4 vCPUs (Intel Xeon).", "the T-matrix, and the Boltzmann equation in phono3py, 3 runs: 280 to 429 s each on 16 vCPUs (AMD EPYC, Intel Xeon).", "the scattering's phase shifts, for any resonances, 3 runs: 74 to 110 s each on 16 vCPUs (AMD EPYC, Intel Xeon).", "HSE06 relaxation in VASP (64 atoms): 312 s on 16 vCPUs (AMD EPYC).", "HSE06 force constants in VASP (64 atoms): 1,941 s on 16 vCPUs (AMD EPYC).", "PBEsol relaxation in VASP, 2 runs (64 atoms): 85 to 114 s each on 16 vCPUs (AMD EPYC).", "PBEsol force constants in VASP (64 atoms): 259 s on 16 vCPUs (AMD EPYC)."]}